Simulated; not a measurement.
{"material": "Pmc2₁ AlGaN₂(100) on P6₃mc MoN(11-20)", "what": "A dielectric film's permittivity, and the inverse capacitance of its ideal interface, calculated in r²SCAN+rVV10", "check_against_measurements": "The interface capacitance from this method failed its check against measurements, so it is only an ideal, abrupt interface's and shouldn't be taken for a real device's. On six measured capacitors it did worse than guessing, being about 60 m²/F too low for two of amorphous Al₂O₃, for which sapphire stood in, and from 7 too low to 9 too high for the others. The permittivities were far better than guessing, but also missed the bars that were set beforehand: the static one through a few crystals with soft modes, and the electronic one narrowly.", "cell": {"method": "Both lattices are from r²SCAN+rVV10 in VASP, and the electrode is strained to fit the film. This is the pair's smallest fit, whose faces needn't be those that would grow. The learned potential PET-MAD, with D3's dispersion, relaxed 96 placings and chose the endings and how the two lie. r²SCAN+rVV10 in our DFT code then relaxed the stack to 0.01 eV/Å, within any symmetry that it nearly had, and with the electrode's last 3 Å held where that potential left it. The DFT runs have no spin. It wasn't searched for unstable modes, and nothing tests whether the two would react.", "film": {"bulk_lattice_lengths_A": [3.141, 5.435, 5.088], "atoms": 112, "thickness_between_outer_atoms_A": 20.5, "plane_at_the_interface_before_relaxing": "4 Al and 4 N"}, "electrode": {"bulk_lattice_lengths_A": [5.733, 5.733, 5.637], "atoms": 64, "thickness_between_outer_atoms_A": 10.1, "plane_at_the_interface_before_relaxing": "4 Mo and 4 N", "strain_in_the_plane": "+2.5% and −3.6%"}, "shortest_distance_across": "1.88 Å, from the electrode's N to the film's Al"}, "warnings": ["The film is one ordered cell that stands in for an alloy, and its face is named on that cell's axes."], "definitions": "The permittivity is along the film's normal. For a film of thickness t, 1/C per area is t/(ε ε₀) plus this one interface's inverse capacitance, and a capacitor's other interface adds its own. t counts from where the film would begin if all its atoms had the density of its middle, and each Å by which that plane is moved into the film adds 11.29/ε m²/F. A negative value only means that the film acts thinner than t. The added oxide thickness is the same quantity in Å of SiO₂. The electrode's imperfect screening is included. A small part of that, the Fermi level's rise within its bands, was worked out from its levels outside the program. Here t counts from 0.89 Å above the electrode's highest atom. Our DFT code's own output counts t from the input's dielectric_boundary, midway between the two sides, and lacks that small part, so it prints another value.", "with_relaxed_ions": {"method": "r²SCAN+rVV10, on 5×3 k-points with 0.15 eV of Gaussian smearing. A charged sheet over the film draws in 3×10¹² electrons per cm², and the values come from a straight line through the potential's change in the film. The ions relax in its field, at 0 K, with the film free along its normal and in shear but clamped in its plane. Constant forces cancel those that the first relaxation left.", "program": "Our DFT code (PAW, 500 eV)", "known_error": "The permittivity was a median of 4% from measurements at room temperature, on 39 crystals, but four of the five measured above 30 came out 18 to 110% too high. The inverse capacitance failed its check, and in trials on about 40 stacks a thicker film, a tighter relaxation or an electrode's finer k-mesh moved it by up to 0.8 m²/F, but for one that then fell into another structure.", "errors_from_the_lines_bend_and_any_leak_alone": {"permittivity": 0.04, "inverse_capacitance_m2_per_F": 0.06}, "static_permittivity": 8.75, "inverse_interface_capacitance_m2_per_F": -0.3, "added_oxide_thickness_A": -0.1}, "with_frozen_ions": {"method": "r²SCAN+rVV10, on 5×3 k-points with 0.15 eV of Gaussian smearing. A charged sheet over the film draws in 3×10¹² electrons per cm², and the values come from a straight line through the potential's change in the film. The ions are frozen.", "program": "Our DFT code (PAW, 500 eV)", "known_error": "The permittivity was 5% too high on average, against 36 measured crystals. This inverse capacitance wasn't compared with measurements. A k-mesh twice as fine moved it by up to 0.3 m²/F on ten electrodes. VASP repeated it within 0.5 on five of the six stacks that had a value in both codes.", "errors_from_the_lines_bend_and_any_leak_alone": {"permittivity": 0.02, "inverse_capacitance_m2_per_F": 0.1}, "electronic_permittivity": 4.76, "inverse_interface_capacitance_m2_per_F": 0.2, "added_oxide_thickness_A": 0.1}, "bulk_crystal": {"method": "The dielectric response of the film's bulk crystal in r²SCAN+rVV10, along the film's normal, at 0 K and in a fixed cell", "program": "our DFT code", "known_error": "Against measurements, the electronic value was 5% too high on average (41 crystals). The static one was a median of 5% off (43), but up to 60% too high where a mode is soft, and over three times too high in rutile.", "pressure_at_this_lattice_GPa": -0.4, "static_permittivity": 8.63, "electronic_permittivity": 4.74}, "structure": {"about": "As relaxed above. The first 112 atoms are the film's.", "cell_in_the_plane_A": [[0.0, 5.435], [-10.175, 0.0]], "symbols": "Ga Ga N N Al Al N N Ga Ga N N Al Al N N Ga Ga N N Al Al N N Ga Ga N N Al Al N N Ga Ga N N Al Al N N Ga Ga N N Al Al N N Ga Ga N N Al Al N N Ga Ga N N Al Al N N Ga Ga N N Al Al N N Ga Ga N N Al Al N N Ga Ga N N Al Al N N Ga Ga N N Al Al N N Ga Ga N N Al Al N N Ga Ga N N Al Al N N Mo Mo Mo Mo N N N N Mo Mo N N N N Mo Mo Mo Mo Mo Mo N N N N Mo Mo N N N N Mo Mo Mo Mo Mo Mo N N N N Mo Mo N N N N Mo Mo Mo Mo Mo Mo N N N N Mo Mo N N N N Mo Mo", "positions_A": "-0.11 4.68 37.96; -2.66 0.75 37.96; -1.93 4.49 38.12; -4.47 0.94 38.12; -2.54 3.60 36.62; -10.17 1.83 36.62; -4.43 3.58 36.59; -1.88 1.85 36.59; -0.01 4.52 34.99; -2.55 0.91 35.00; -1.97 4.48 35.01; -4.51 0.95 35.01; -2.55 3.62 33.44; -0.01 1.81 33.44; -4.44 3.58 33.43; -1.90 1.85 33.44; -0.01 4.52 31.86; -2.56 0.91 31.87; -1.97 4.49 31.87; -4.51 0.94 31.87; -2.55 3.62 30.30; -0.01 1.81 30.30; -4.44 3.58 30.29; -1.90 1.85 30.30; -0.01 4.52 28.72; -2.56 0.91 28.73; -1.97 4.49 28.73; -4.51 0.94 28.73; -2.55 3.62 27.16; -0.01 1.81 27.16; -4.44 3.58 27.15; -1.90 1.85 27.16; -0.01 4.52 25.58; -2.56 0.91 25.59; -1.97 4.49 25.59; -4.51 0.94 25.58; -2.55 3.62 24.03; -0.01 1.82 24.01; -4.44 3.59 24.00; -1.90 1.85 24.03; -10.19 4.52 22.43; -2.56 0.92 22.46; -1.97 4.50 22.47; -4.52 0.94 22.44; -2.54 3.62 20.91; -0.02 1.82 20.87; -4.43 3.59 20.84; -1.91 1.86 20.91; -10.14 4.53 19.24; -2.60 0.94 19.33; -1.91 4.55 19.39; -4.56 0.96 19.28; -2.41 3.63 17.90; -0.18 1.85 17.75; -4.31 3.61 17.60; -2.01 1.86 17.82; -5.20 4.68 37.96; -7.75 0.75 37.96; -7.02 4.49 38.12; -9.56 0.94 38.12; -7.63 3.60 36.62; -5.09 1.83 36.62; -9.52 3.58 36.59; -6.97 1.85 36.59; -5.10 4.52 34.99; -7.64 0.91 35.00; -7.06 4.48 35.01; -9.60 0.95 35.01; -7.64 3.62 33.44; -5.09 1.81 33.44; -9.53 3.58 33.43; -6.99 1.85 33.44; -5.10 4.52 31.86; -7.64 0.91 31.87; -7.06 4.49 31.87; -9.60 0.94 31.87; -7.64 3.62 30.30; -5.10 1.81 30.30; -9.53 3.58 30.30; -6.99 1.85 30.30; -5.10 4.52 28.72; -7.64 0.91 28.73; -7.06 4.49 28.73; -9.60 0.94 28.73; -7.64 3.62 27.16; -5.10 1.81 27.16; -9.53 3.58 27.15; -6.99 1.85 27.16; -5.10 4.52 25.58; -7.64 0.91 25.59; -7.06 4.49 25.59; -9.60 0.94 25.58; -7.64 3.62 24.03; -5.10 1.82 24.01; -9.53 3.59 24.00; -6.99 1.85 24.03; -5.10 4.52 22.43; -7.64 0.92 22.46; -7.06 4.50 22.47; -9.60 0.94 22.44; -7.63 3.62 20.91; -5.11 1.82 20.87; -9.52 3.59 20.84; -7.00 1.86 20.90; -5.05 4.53 19.24; -7.69 0.93 19.32; -7.00 4.54 19.38; -9.64 0.96 19.28; -7.50 3.63 17.89; -5.27 1.84 17.75; -9.40 3.60 17.60; -7.10 1.85 17.81; -6.17 2.31 6.20; -5.95 5.03 6.21; -0.92 5.05 6.24; -1.03 2.33 6.23; -2.51 0.90 6.01; -9.61 3.62 6.01; -7.62 0.93 6.00; -4.51 3.65 6.00; -3.46 2.34 7.16; -8.67 5.06 7.16; -6.95 3.78 7.44; -5.17 1.07 7.44; -1.88 3.76 7.47; -0.07 1.05 7.47; -8.51 2.32 7.42; -3.61 5.03 7.43; -1.10 2.35 8.89; -0.84 5.07 8.89; -5.92 5.06 8.87; -6.20 2.34 8.87; -7.75 0.83 8.82; -4.36 3.55 8.83; -2.67 0.91 8.84; -9.45 3.63 8.83; -8.46 2.31 10.23; -3.67 5.03 10.23; -1.80 3.78 10.33; -0.15 1.07 10.34; -6.90 3.79 10.32; -5.22 1.08 10.32; -3.34 2.31 10.34; -8.78 5.03 10.34; -6.21 2.35 11.81; -5.91 5.07 11.79; -0.82 5.06 11.82; -1.13 2.35 11.82; -2.67 0.85 11.76; -9.46 3.56 11.75; -7.76 0.90 11.74; -4.37 3.62 11.73; -3.38 2.32 13.15; -8.76 5.04 13.16; -6.95 3.82 13.20; -5.18 1.09 13.21; -1.87 3.81 13.22; -0.09 1.09 13.22; -8.47 2.32 13.21; -3.67 5.04 13.22; -1.12 2.38 14.63; -0.86 5.09 14.63; -5.95 5.09 14.62; -6.20 2.38 14.60; -7.72 0.85 14.60; -4.42 3.57 14.59; -2.64 0.86 14.60; -9.50 3.58 14.59; -8.42 2.31 15.88; -3.77 5.04 15.88; -1.93 3.90 16.07; -0.03 1.07 16.04; -7.02 3.89 16.05; -5.10 1.08 16.03; -3.32 2.31 15.90; -8.86 5.05 15.91"}, "run_times": ["structure search with the learned potential PET-MAD and D3 (176 atoms): 563 s on 16 vCPUs (AMD EPYC).", "r²SCAN+rVV10 relaxation of the stack in our DFT code (176 atoms): 405 s on 32 vCPUs (AMD EPYC).", "r²SCAN+rVV10 gating of the stack with frozen ions in our DFT code (176 atoms): 604 s on 32 vCPUs (AMD EPYC).", "r²SCAN+rVV10 gating of the stack with relaxed ions in our DFT code (176 atoms): 1,323 s on 60 vCPUs (Intel Xeon).", "r²SCAN+rVV10 dielectric response of the bulk crystal in our DFT code (8 atoms): 27 s on 16 vCPUs (AMD EPYC)."]}